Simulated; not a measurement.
{"formula": "MoSeS", "space_group": "R3m", "property": "point defect", "of": {"defect": "S on Se's site"}, "method": {"name": "r²SCAN+rVV10 supercell at one k-point, searched from several starting structures in PBEsol, corrected for its size, and set against HSE06's band edges", "program": "VASP 6.6.1, with our DFT code for the band edges and the permittivity, and pydefect 0.10.1 for the correction", "known_error": "This sort of defect wasn't checked systematically, but donors' levels deeper than 0.1 eV were 0.4 eV from measured ones on average, and anion vacancies' 0.6 eV; formation energies were 0.5 eV off for Schottky and Frenkel pairs, nearly all in halides, and a like calculation of neutral oxygen vacancies was 0.8 eV off."}, "notes": ["Charges from +2 to −2 were calculated, in a supercell of 48 atoms whose images lie 9.8 Å apart. There, at one mean-value k-point, away from Γ, VASP relaxed twelve defect structures with PBEsol, and then, with r²SCAN+rVV10, the best at each charge that the defect held. A relaxation stops, often at its first step in the second functional, once it is predicted to gain under 4 meV more in the first or 8 meV in the second, and that gain is counted. One that runs out of steps may have up to 50 meV left. The size correction (after Kumagai and Oba) uses a static permittivity of 6.6 to 16.0 by axis.", "An electron that might trap itself beside it wasn't sought. Only the nearest neighbours are listed, so longer bonds may be left out."], "caution": "The crystal's structure or ground state is in some doubt; see the notes after the results.", "structure": {"cell": {"a": 3.241, "c": 19.07}, "sites": [["Mo", "3a", 0, 0, 0], ["Se", "3a", 0, 0, 0.2447], ["S", "3a", 0, 0, 0.4131]], "relaxed_in": "r²SCAN+rVV10", "starting_structure": "a calculated one from the Open Quantum Materials Database"}, "values": {"host_band_gap_eV": 1.38, "stable_charges": [0], "transition_levels": [], "formation_energy_with_fermi_level_at_valence_band_top_eV": {"0": -0.05}, "formation_energy_with_fermi_level_in_mid_gap_eV": -0.05, "growth_for_these_energies": {"favours_the_defect": "most", "chemical_potentials_from_elements_at_0_K_eV": {"S": -0.35, "Se": 0.0}, "in_equilibrium_with": ["the phases into which the crystal would decompose, in its place", "solid MoS₂ from the Materials Project"]}}, "ground_state": {"method": "r²SCAN+rVV10", "program": "our DFT code", "energy_above_hull_meV_per_atom": 7, "magnetic_order": "none"}, "notes_on_the_results": {"notes": ["Aligned by the mean electrostatic potential, HSE06's valence-band top lies 0.24 eV below r²SCAN+rVV10's, and its conduction-band bottom 0.19 eV above r²SCAN+rVV10's, whose gap is 0.94 eV with the supercell's settings. Unless it is said below, a deep level stays put while those edges move, so its depth changes by that edge's shift.", "The defect is neutral at every Fermi level, with no level in the gap.", "At a charge of 0, it has 3 Mo at 2.40 Å, where Se had 3 Mo at 2.52 Å.", "These energies put the crystal 7 meV per atom above its competing phases of other formulas, which is within the functional's error, so it is taken as level with them, which narrows the chemical potentials' range or fixes them.", "When neutral it costs about nothing, so it mixes freely with the host.", "The remaining notes are on the crystal's structure and ground state.", "At its size, the gap in r²SCAN+rVV10 is typically 20 to 40% too narrow, by our tests, and can be under half the real one."]}, "run_times": {"this_property": ["Our DFT code, r²SCAN single point, 2 runs (3 atoms): 3 s (196 k-points) and 4 s (722 k-points) on 4 vCPUs (AMD EPYC).", "Our DFT code, r²SCAN single point with band energies, 3 runs (3 atoms): from 4 s (196 k-points, bands at 37 k-points) to 6 s (432 k-points, bands at 4 k-points) on 4 vCPUs (AMD EPYC), summing to 16 s.", "Our DFT code, HSE06 single point with band energies (3 atoms, 432 k-points, bands at 3 k-points): 39 s on 16 vCPUs (AMD EPYC).", "Our DFT code, r²SCAN DFPT Γ-point phonons, permittivity and Born charges with their ground state (3 atoms, 338 k-points, further k-points of its own for the field's response): 28 s on 4 vCPUs (AMD EPYC).", "pydefect, finite-size charge corrections, 11 runs: 2 to 3 s each on 4 vCPUs (AMD EPYC), summing to 27 s.", "Its runs, timed or not, include those on the perfect crystal, and any on an element, but not those behind its hull of competing phases."]}}